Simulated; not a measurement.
{"formula": "C8H16CoO12", "space_group": "P-1", "property": "surface energy and band edges", "of": {"face": "(1 1 0)", "terminations": ["H, with H2O (out of H3O) at 0.48 Å, 2 H at 0.62 Å, 2 O (out of CO3) at 0.81 Å, HO at 1.12 Å, 2 H (out of H2O) at 1.30 Å and H4O2 at 1.60 Å beneath it as cut", "O (out of H2O), with CO (out of CO3) at 0.52 Å, H (out of H3O) at 0.80 Å, C2H at 1.11 Å and CO at 1.51 Å beneath it as cut"]}, "method": {"name": "r²SCAN+U+rVV10 (U = 2.3 eV on Co) on a slab", "program": "dft"}, "notes": ["The cut isn't flat, but goes round some atoms.", "The cut breaks 0.9 Co–O (2.04 Å) bonds per nm², besides 5.5 H···O (1.59 to 1.79 Å) hydrogen bonds, for the two new faces together.", "The slab's two sides differ, so its energy and stress are their means, and any pair of numbers is in the order of the terminations.", "With a U, the d or f electrons at a face may have several states, and no other was sought.", "The slab is bare and stoichiometric. A learned potential (PET-OMat) chose its cut.", "The remaining notes are on the crystal's structure and ground state.", "In our tests on oxides, the gap in r²SCAN with a U missed measured ones by 0.5 eV on average, and was about as often too wide as too narrow.", "r²SCAN+U+rVV10 can choose the wrong magnetic order, or give one to a crystal that really has none."], "caution": "Some of these results are doubtful; see the notes after them.", "values": {"mean_surface_energy_J_per_m2": null, "ionisation_energy_eV": null, "electron_affinity_eV": null}, "structure": {"cell": {"a": 6.619, "b": 8.53, "c": 12.213, "alpha": 87.95, "beta": 85.75, "gamma": 71.15}, "sites": [["Co", "2i", 0.0309, 0.4971, 0.2042], ["H", "2i", 0.1199, 0.7322, 0.8885], ["H", "2i", 0.1235, 0.2019, 0.1446], ["H", "2i", 0.1013, 0.3125, 0.9742], ["H", "2i", 0.1305, 0.2136, 0.8625], ["H", "2i", 0.1702, 0.6954, 0.4907], ["H", "2i", 0.1708, 0.9125, 0.7365], ["H", "2i", 0.2533, 0.6119, 0.6915], ["H", "2i", 0.2737, 0.4446, 0.6356], ["H", "2i", 0.2612, 0.3742, 0.4302], ["H", "2i", 0.4235, 0.8529, 0.8648], ["H", "2i", 0.3345, 0.6055, 0.1228], ["H", "2i", 0.3646, 0.8847, 0.162], ["H", "2i", 0.3685, 0.7966, 0.9835], ["H", "2i", 0.4255, 0.4113, 0.1074], ["H", "2i", 0.4307, 0.2555, 0.8826], ["H", "2i", 0.5002, 0.8398, 0.3355], ["C", "2i", 0.002, 0.0847, 0.5951], ["C", "2i", 0.0086, 0.1756, 0.695], ["C", "2i", 0.0955, 0.8284, 0.4956], ["C", "2i", 0.0976, 0.9114, 0.5907], ["C", "2i", 0.3116, 0.1669, 0.305], ["C", "2i", 0.4092, 0.0822, 0.405], ["C", "2i", 0.4086, 0.1727, 0.4996], ["C", "2i", 0.5013, 0.9104, 0.4073], ["O", "2i", 0.0138, 0.2952, 0.1094], ["O", "2i", 0.0625, 0.6693, 0.308], ["O", "2i", 0.0889, 0.09, 0.7789], ["O", "2i", 0.1575, 0.3095, 0.897], ["O", "2i", 0.2183, 0.3229, 0.3107], ["O", "2i", 0.1948, 0.8255, 0.678], ["O", "2i", 0.2536, 0.4984, 0.7067], ["O", "2i", 0.295, 0.5078, 0.1059], ["O", "2i", 0.3232, 0.0867, 0.2181], ["O", "2i", 0.3234, 0.3399, 0.5027], ["O", "2i", 0.3629, 0.7762, 0.9045], ["O", "2i", 0.4117, 0.7845, 0.1178]], "relaxed_in": "r²SCAN+U+rVV10 (U = 2.3 eV on Co)", "starting_structure": "a measured one from the Crystallography Open Database", "slab": {"atoms": 222, "thickness_A": 17.9, "surface_cell": {"a": 8.95, "b": 12.21, "gamma": 91.2}}}, "ground_state": {"method": "r²SCAN+U+rVV10", "program": "dft", "energy_above_hull_meV_per_atom": 83, "magnetic_order": "antiferromagnetic", "kind_of_order_is_decided_in_this_method": false}, "notes_on_the_results": {"notes": ["Those differ slightly, which adds to the error of any difference between the runs, and can by itself fail a check.", "As cut, the slab has an electric field inside, from a polar cut or from charge that passes between its sides, and it wasn't relaxed. Another termination of this face needn't have one. Such a field tilts a slab's levels, and makes its energy depend on its thickness. So its figures are unreliable, and none is given as a value.", "The remaining notes are on the crystal's structure and ground state.", "Its volume ends 7% smaller than in the measured structure from which it began. The calculation leaves out thermal and zero-point expansion.", "The magnetic order is undecided, since the lowest states are too close to rank with confidence."], "on_the_method": {"known_error": "None applies, since it gives no value."}}, "run_times": {"this_property": ["The learned potential PET-OMat, first guess at the structure, which DFT may not use (74 atoms): 44 s on 4 vCPUs (AMD EPYC).", "The learned potential PET-OMat, screening and relaxations of candidate slabs, 10 runs: from 7 s (at most 96 atoms) to 29 min (at most 200 atoms, 9 faces) on 16 vCPUs, summing to 84 min.", "r²SCAN+U+rVV10 relaxation in a fixed cell, 3 runs (spin-polarised): from 94 s (74 atoms, 6 k-points, cell with vacuum, 8 steps) to 2.0 min (148 atoms, 6 k-points, cell with vacuum, 7 steps) on 16 vCPUs (AMD EPYC), summing to 5.6 min.", "r²SCAN+U+rVV10 single point, 18 runs (spin-polarised): from 19 s (74 atoms, 4 k-points, cell with vacuum) to 15 min (74 atoms, 336 k-points) on 16 vCPUs, summing to 98 min.", "r²SCAN+U+rVV10 single point, 5 runs (222 atoms, spin-polarised, cell with vacuum): from 19 min to 69 min (both of those: 28 k-points) on 32 vCPUs, summing to 3.3 h.", "r²SCAN+U+rVV10 single point with band energies, 2 runs (spin-polarised): 31 s (74 atoms, 18 k-points, bands at 1 k-point) and 4.3 min (148 atoms, 12 k-points, bands at 20 k-points, cell with vacuum) on 16 vCPUs (AMD EPYC).", "HSE06 single point with band energies (74 atoms, 18 k-points, bands at 3 k-points, spin-polarised): 2.7 min on 32 vCPUs (Intel Xeon).", "HSE06 single point (74 atoms, 4 k-points, spin-polarised, cell with vacuum): 1.7 min on 16 vCPUs (AMD EPYC).", "r²SCAN+U+rVV10 single point, with its SCF unconverged, 2 runs (222 atoms, spin-polarised, cell with vacuum): 25 min (6 k-points) and 5.0 h (35 k-points) on 32 vCPUs (Intel Xeon).", "r²SCAN+U+rVV10 single point, out of memory (222 atoms, 35 k-points, spin-polarised, cell with vacuum): 64 s on 32 vCPUs (Intel Xeon).", "r²SCAN+U+rVV10 single point, 3 runs (222 atoms, spin-polarised, cell with vacuum): from 79 min (6 k-points) to 3.0 h (35 k-points) on 32 vCPUs, summing to 6.5 h.", "Together these used 540 vCPU-hours.", "These runs were for 8 cuts of its faces together."]}}